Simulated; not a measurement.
{"formula": "Na2AgSb", "space_group": "Cmcm", "property": "electronic permittivity and Born charges", "method": {"name": "HSE06 perturbation theory, with the ions held, on the structure from r²SCAN+rVV10", "program": "dft", "known_error": "In our tests of HSE06 on 19 crystals without moments, the electronic permittivity was typically 2% from the measured one, and at worst 35% too low."}, "notes": ["The indices and the reflectance, at normal incidence, hold well below the gap and above the vibrations, and the polarisability is by Clausius and Mossotti's relation. A single permittivity is a mean over directions, and the single index and the reflectance follow from the mean electronic permittivity. The principal indices are listed lowest first, and the birefringence is their spread.", "Tensors have x along a and y in the plane of a and b, and a Born tensor is that of the atom at its site's listed position, with a row for each direction of the field.", "The structure's stability wasn't tested in HSE06.", "The values leave out spin–orbit coupling.", "The remaining notes are on the crystal's structure and ground state.", "Without spin–orbit coupling, a narrow gap in r²SCAN+rVV10 of a compound of Sb, Te, Hg or Tl can be too wide as well as too narrow."], "caution": "Some of these results are doubtful; see the notes after them.", "values": {"electronic_permittivity": 9.93, "refractive_index": 3.15, "principal_refractive_indices": [2.665, 3.283, 3.449], "birefringence": 0.784, "reflectance_below_the_gap": 0.268, "electronic_polarisability_Å3_per_formula_unit": 18.4, "electronic_permittivity_tensor": [[7.1, 0, 0], [0, 10.8, 0], [0, 0, 11.9]], "born_charges_e": [{"site": "Na", "mean": 1.17, "tensor": [[1.22, -0.11, 0], [0.08, 1.14, 0], [0, 0, 1.15]]}, {"site": "Ag", "mean": 0.41, "tensor": [[-0.33, 0, 0], [0, 0.82, -0.41], [0, -1.04, 0.73]]}, {"site": "Sb", "mean": -2.74, "tensor": [[-2.12, 0, 0], [0, -3.09, 0], [0, 0, -3.03]]}]}, "structure": {"cell": {"a": 9.162, "b": 7.866, "c": 5.701}, "sites": [["Na", "8g", 0.1776, 0.3509, 0.25], ["Ag", "4a", 0, 0, 0], ["Sb", "4c", 0, 0.7084, 0.25]], "relaxed_in": "r²SCAN+rVV10", "starting_structure": "a measured one from the Crystallography Open Database"}, "ground_state": {"method": "r²SCAN+rVV10", "program": "dft", "energy_above_hull_meV_per_atom": 0, "magnetic_order": "none"}, "notes_on_the_results": {"notes": ["Those differ slightly, which adds to the error of any difference between the runs, and can by itself fail a check.", "The field's first k-mesh was too coarse, so HSE06's response is from a finer one.", "Where the gap without exact exchange is narrow or closed, as it is here, HSE06's electronic permittivity can be far off.", "The remaining notes are on the crystal's structure and ground state.", "Learned potentials relaxed some other structures of this formula and put them higher, and DFT didn't calculate them, so one may still be lower."]}, "run_times": {"this_property": ["HSE06 single point (8 atoms, 36 k-points): 8 s on 16 vCPUs (AMD EPYC).", "HSE06 DFPT permittivity and Born charges with their ground state (8 atoms, 36 k-points): 12 min on 16 vCPUs (Intel Xeon).", "r²SCAN DFPT permittivity and Born charges with their ground state (8 atoms, 36 k-points): 2.1 min on 4 vCPUs (AMD EPYC).", "r²SCAN DFPT permittivity and Born charges with their ground state (8 atoms, 120 k-points, 9×9×9 k-mesh for the density and further k-points of its own for the field's response): 2.1 min on 16 vCPUs (AMD EPYC).", "HSE06 DFPT permittivity and Born charges with their ground state (8 atoms, 216 k-points, further k-points of its own for the field's response): 4.4 min on 32 vCPUs (Intel Xeon).", "Together these used 6.4 vCPU-hours."]}}